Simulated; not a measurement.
{"formula": "In2Ti2O7", "space_group": "C2/m", "property": "pair of antisites", "of": {"defect": "In and Ti on each other's sites", "charge": 0}, "method": {"name": "r²SCAN supercell, relaxed in a fixed cell", "program": "dft", "known_error": "It wasn't checked against measurement; in our tests larger cells changed it by up to 0.52 eV, and may change it by more where the two atoms aren't neighbours or leave their sites."}, "notes": ["Two nearby atoms of unlike elements, from among In and Ti, were exchanged in a supercell of 66 atoms that repeats every 10.4 Å, and all atoms were relaxed in the fixed cell.", "Only the neutral defect was calculated, though in a crystal with a gap a charged one may cost less.", "The remaining notes are on the crystal's structure and ground state.", "In a wide-gap oxide of Ti, V, Nb, Ta, Mo or W, the gap in r²SCAN is typically 0 to 15% below the measured edge of absorption, by our tests."], "values": {"energy_to_exchange_two_nearby_atoms_eV": 1.27}, "structure": {"cell": {"a": 6.493, "b": 9.064, "c": 5.208, "beta": 100.72}, "sites": [["In", "4g", 0, 0.3117, 0], ["Ti", "4i", 0.2501, 0, 0.3994], ["O", "2c", 0, 0, 0.5], ["O", "4i", 0.429, 0, 0.7271], ["O", "8j", 0.2322, 0.1699, 0.2062]], "relaxed_in": "r²SCAN", "starting_structure": "a calculated one, made by putting other elements into a structure from the Materials Project or the Crystallography Open Database and relaxing it with the learned potential PET-OMat"}, "ground_state": {"method": "r²SCAN", "program": "dft", "energy_above_hull_meV_per_atom": 33, "magnetic_order": "none"}, "notes_on_the_results": {"notes": ["The cheapest pair is In–Ti (3.70 Å), whose exchange takes 1.27 eV.", "The mean distance to the atoms that were nearest to each site goes from 2.18 to 2.00 Å with Ti on In's site (6 O, which end at 1.82 to 2.08 Å) and from 1.83 to 2.04 Å with In on Ti's site (4 O). The only distance that shortens by 0.4 Å or more, to under 3.6 Å, is O–O, from 3.36 to 2.92 Å.", "The crystal's gap in r²SCAN is 3.80 eV, and the swap leaves no level deep in it, and no free electrons or holes. Its empty levels lie down to about 0.1 eV under the conduction band.", "A learned potential (PET-OMat) gave DFT its first guesses, and found no other low minimum by pushing the atoms around this pair, leaving aside any in which it goes back. Also relaxed: In–Ti (3.67 Å), 0.08 eV higher; In–Ti (3.34 Å), 0.14 eV higher."]}, "run_times": {"this_property": ["The learned potential PET-OMat, relaxations of a supercell with an antisite pair (66 atoms, 3 defect positions): 62 s on 16 vCPUs (AMD EPYC).", "r²SCAN relaxation in a fixed cell, 4 runs (66 atoms, 8 k-points): from 31 s (5 steps) to 56 s (6 steps) on 16 vCPUs (Intel Xeon), summing to 2.9 min.", "r²SCAN single point, 9 runs (66 atoms): from 20 s (8 k-points, spin-polarised) to 98 s (3×3×3 k-mesh) on 16 vCPUs, summing to 8.2 min.", "r²SCAN single point, 2 runs (11 atoms): 4 s (48 k-points) and 7 s (162 k-points) on 4 vCPUs (Intel Xeon 6975P-C).", "Together these used 3.2 vCPU-hours.", "Its runs, timed or not, include those on the perfect crystal."]}}